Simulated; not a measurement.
{"film": "fluorosilicate glass (SiOF) with 7% F", "guest": "Co", "charge": "0", "method": "Plane-wave PAW DFT in our DFT code, at Γ, in fixed periodic cells with one added atom of the guest. Many starts were proposed by a learned potential, and r²SCAN found every structure here, with a cutoff of 330 eV, coarse grids and a held total spin. Energies are single points at those structures, with a free spin and the program's search for lower electronic states, in r²SCAN, r²SCAN+rVV10 and PBEsol at 570 eV, and in HSE06 and DD-PBE0 at 510 eV. (The cutoffs are smooth, and the program's warnings quote their upper ends, 10% higher.) Another method may prefer another site, spin or path than r²SCAN's. DD-PBE0 is PBE0 with 1/ε∞ of exact exchange, here 0.48. A full shell with a wide gap was tested for a magnetic state only in r²SCAN. There is no spin–orbit coupling, and no thermal or zero-point term. A cell's highest filled and lowest empty Kohn–Sham levels are given where they lie at the guest, shifted for its images, which can put them outside the gap.", "cells": "The film is modelled by 5 periodic cells, with no surface, which were chosen from 12 for a low energy and a wide gap. Each was built from chosen groups, with no dangling bond, by Wooten, Winer and Weaire's bond switching on our own rough springs, at a chosen 2.1 g/cm³, so its chemistry is assumed, and a deposited film has more defects. The learned potential PET-MAD-S 1.6 then relaxed each, with or without a brief anneal, and kept whichever of 50 or more local disturbances lowered it, and r²SCAN+rVV10 relaxed it to zero stress. This record uses 3 of them.", "check_against_measurements": "This film and charge haven't been checked. In the method's main check, which it missed, singly charged ions' barriers in SiO₂ and As₂Se₃ were about a quarter too low. Six looser comparisons were from 56% too low to 31% too high, and four disputed or doubtful measurements were missed by factors of 2 to 9.", "known_errors": "Cells' barriers scatter by a median 21% of their mean. A missed chain leaves a barrier too high, and a missed site too low. Searched twice as hard from another seed, 11 barriers under 2.8 eV moved by a mean of 7% (37% at worst). Higher ones are usually too high: 11 moved by a mean of 12% (39% at worst), mostly downwards. The RPA, at r²SCAN's structures, differed from 113 full shells' barriers by a mean of 4%, and VASP's r²SCAN from 14 barriers by 1%. In cells four times as large, 9 barriers at charge +1 moved by a mean of 1.4%, and 3 other saddles weren't found again. Real films have rarer and deeper traps, and other defects, than a few small cells do.", "film_alone": {"atoms_in_a_cell": {"Si": 36, "F": 8, "O": 68}, "density_g_per_cm3": 2.2, "r²SCAN_permittivity_at_Γ_as_a_median_of_three_cells": {"static": 3.58, "optical": 2.07}, "gap_at_Γ_eV": {"r²SCAN": 6.57, "r²SCAN+rVV10": 6.45, "PBEsol": 5.86, "HSE06": 7.68, "DD-PBE0": 10.86}}, "definitions": "A cell's barrier is the highest top on the lowest chain of hops found that takes the guest from its lowest site to a site at least 10 Å away, and counts from the lowest site. The search, in r²SCAN, pulled the guest from the low sites in many directions, ran elastic bands between some of them, converged the saddles that mattered, and relaxed to both sides of each. The other methods were run only at the first site and r²SCAN's one or two highest tops, so they can miss their own highest. It's that atom's own barrier, with no field and no other defect. The charge is the whole cell's, and the barrier has no correction for its images. The film's strain energy is that of its atoms as they stand, with the guest taken away, over the untouched film. Its lasting change compares the last site with the first, each emptied and relaxed. Two of the film's atoms count as bonded up to 0.33 Å over their covalent radii's sum, unless both are Si, Ge, B or P and they share two or more N, O or C neighbours. A bond is listed as broken or made only if their distance also changes by over 0.5 Å, and a metal's contacts with metals, Si or Ge aren't listed.", "this_charge's_mean_energy_over_the_stablest_at_mid-gap_eV": {"r²SCAN": 1.05, "HSE06": 1.51}, "mean_barrier_eV": {"r²SCAN": 1.11, "r²SCAN+rVV10": 1.08, "PBEsol": 1.09, "HSE06": 1.17, "DD-PBE0": 1.55}, "methods_spread_percent_of_r²SCAN's": 42, "methods_agree_on_the_cells'_order": false, "rates": {"about": "log₁₀ of the rate a second of such a move, from each method's mean barrier, with an assumed prefactor of 10¹³ a second, no field, and the film and the charge unchanged. An error of 0.2 eV is 1.5 powers of ten at 400 °C.", "100 °C": {"r²SCAN": -2.0, "r²SCAN+rVV10": -1.6, "PBEsol": -1.7, "HSE06": -2.8, "DD-PBE0": -7.9, "r²SCAN's_slowest_and_fastest_cells": [-2.4, -1.6]}, "400 °C": {"r²SCAN": 4.7, "r²SCAN+rVV10": 4.9, "PBEsol": 4.8, "HSE06": 4.2, "DD-PBE0": 1.4, "r²SCAN's_slowest_and_fastest_cells": [4.5, 4.9]}}, "by_cell": {"cell 1": {"search": "323 pulls and 11 bands met 107 sites and 23 converged saddles, in 9,407 force calls, of which the last 3,685 gained little or nothing.", "barrier_eV": {"r²SCAN": 1.14, "r²SCAN+rVV10": 1.13, "PBEsol": 1.02, "HSE06": 1.3, "DD-PBE0": 1.66}, "r²SCAN": {"lowest_site": {"film's_bonds_changed": {"broken": {"Si–F": 1}}, "neighbours_Å": "F 1.78, O 2.14, Si 2.34", "guest's_Bader_charge_e": 0.91, "cell's_moment_μB": 3.0, "guest's_Hirshfeld_moment_μB": 2.66, "highest_filled_level": {"over_the_film's_valence_edge_eV": 2.29, "share_on_the_guest": 0.85}, "lowest_empty_level": {"over_the_film's_valence_edge_eV": 4.63, "share_on_the_guest": 0.75}, "film's_strain_energy_eV": 6.74, "atoms_within_3.6_Å_of_the_guest_xyz": "F -1.39 0.10 1.11; O -1.03 -0.59 -1.78; Si 1.80 1.49 0.20; O -0.57 -2.54 -0.28; O 2.06 -1.36 1.83; Si -1.25 -2.24 -1.71; Si -1.31 0.51 -2.96; O 1.46 2.77 1.17; O 3.15 0.77 0.84; O -0.21 -2.44 2.36; O 2.36 2.19 -1.18; O -1.59 1.96 -2.34; Si -0.97 -3.20 1.17"}, "highest_top": {"distance_from_the_lowest_site_Å": 6.1, "film's_bonds_changed_since_then": {"made": {"Si–F": 1}}, "neighbours_Å": "O 2.11, O 2.12, Si 2.27", "guest's_Bader_charge_e": 0.42, "cell's_moment_μB": 3.0, "guest's_Hirshfeld_moment_μB": 2.48, "highest_filled_level": {"over_the_film's_valence_edge_eV": 3.86, "share_on_the_guest": 0.46}, "lowest_empty_level": {"over_the_film's_valence_edge_eV": 5.18, "share_on_the_guest": 0.58}, "film's_strain_energy_eV": 2.37, "atoms_within_3.6_Å_of_the_guest_xyz": "O -1.71 0.82 -0.93; O 0.72 1.84 0.76; Si -1.45 -0.84 -1.54; O 2.54 0.20 0.07; Si 2.21 1.30 1.22; O -0.74 -2.41 -1.50; O 0.54 -2.86 0.84; Si -2.16 2.34 -1.12; O 2.02 0.61 2.65; Si 0.11 3.36 0.57; O -3.00 -1.23 -1.17; O -1.35 -0.53 -3.16; O -1.38 3.21 0.01; Si -0.44 -3.46 -0.33; O -0.34 -0.36 3.53"}, "hops": [{"top_eV": 1.03, "neighbours_at_the_top_Å": "F 2.13, O 2.24, Si 2.35, O 2.43", "next_site_eV": 0.68, "neighbours_there_Å": "O 2.18", "guest_moves_Å": 3.7, "film's_largest_move_Å": 2.3, "lesser_sites_passed": 1}, {"top_eV": 1.14, "neighbours_at_the_top_Å": "O 2.11, O 2.12, Si 2.27", "next_site_eV": 0.82, "neighbours_there_Å": "O 2.35, O 2.35", "guest_moves_Å": 7.8, "film's_largest_move_Å": 0.2, "lesser_sites_passed": 4}, {"top_eV": 1.07, "neighbours_at_the_top_Å": "O 2.15, O 2.20", "next_site_eV": 0.7, "neighbours_there_Å": "O 2.12", "guest_moves_Å": 5.8, "film's_largest_move_Å": 0.3, "lesser_sites_passed": 3}, {"top_eV": 0.95, "top_is": "the highest point of a pull or a band, as no saddle converged", "neighbours_at_the_top_Å": "none (the nearest is O at 2.56)", "next_site_eV": 0.88, "neighbours_there_Å": "none (the nearest is O at 2.56)", "guest_moves_Å": 3.2, "film's_largest_move_Å": 0.2}], "film's_bonds_changed_at_the_end": {"made": {"Si–F": 1}}, "lasting_change_in_the_film_eV": 0.0}}, "cell 2": {"search": "250 pulls and 20 bands met 98 sites and 20 converged saddles, in 8,625 force calls, of which the last 3,947 gained little or nothing.", "barrier_eV": {"r²SCAN": 1.08, "r²SCAN+rVV10": 1.05, "PBEsol": 1.16, "HSE06": 1.24, "DD-PBE0": 1.51}, "r²SCAN": {"lowest_site": {"film's_bonds_changed": {"broken": {"Si–O": 1}}, "neighbours_Å": "O 1.83, O 2.21, Si 2.30, F 2.32", "guest's_Bader_charge_e": 0.9, "cell's_moment_μB": 3.0, "guest's_Hirshfeld_moment_μB": 2.6, "highest_filled_level": {"over_the_film's_valence_edge_eV": 2.66, "share_on_the_guest": 0.4}, "lowest_empty_level": {"over_the_film's_valence_edge_eV": 4.78, "share_on_the_guest": 0.83}, "film's_strain_energy_eV": 6.27, "atoms_within_3.6_Å_of_the_guest_xyz": "O -1.67 -0.61 0.42; O 1.40 -1.67 0.37; Si -0.42 0.86 -2.09; F 0.13 1.88 1.37; O 0.55 -0.85 2.63; Si 1.02 -2.20 1.88; Si -2.74 -0.10 1.47; Si 2.43 -1.75 -0.92; O -1.97 0.39 -2.42; O 3.08 -0.29 -1.08; O -0.46 2.50 -2.18; O -2.25 1.31 2.19; O 1.57 -2.08 -2.23; F 0.45 0.44 -3.38; Si -0.89 2.06 2.60; O 3.27 0.30 1.46"}, "highest_top": {"distance_from_the_lowest_site_Å": 8.1, "film's_bonds_changed_since_then": {"made": {"Si–O": 1}}, "neighbours_Å": "O 2.28", "guest's_Bader_charge_e": 0.22, "cell's_moment_μB": 3.0, "guest's_Hirshfeld_moment_μB": 2.57, "highest_filled_level": {"over_the_film's_valence_edge_eV": 4.79, "share_on_the_guest": 0.57}, "film's_strain_energy_eV": 0.24, "atoms_within_3.6_Å_of_the_guest_xyz": "O -0.35 -0.22 2.24; O -1.70 1.62 0.99; Si -1.86 0.30 1.90; O 1.34 -0.90 -2.16; F 2.74 -0.47 -0.03; O -2.72 -0.89 1.24; Si 2.70 -0.24 -1.59; O -0.97 2.89 -1.18; Si -2.23 2.39 -0.32; O 0.18 -2.74 2.09; Si 0.12 -1.51 3.12"}, "hops": [{"top_eV": 1.04, "neighbours_at_the_top_Å": "O 2.10, O 2.15, Si 2.30, F 2.31", "next_site_eV": 0.33, "neighbours_there_Å": "O 1.80, F 2.14, O 2.26, Si 2.29", "guest_moves_Å": 2.0, "film's_largest_move_Å": 2.8, "lesser_sites_passed": 4}, {"top_eV": 0.88, "neighbours_at_the_top_Å": "O 2.28, F 2.42", "next_site_eV": 0.57, "neighbours_there_Å": "O 2.23", "guest_moves_Å": 5.8, "film's_largest_move_Å": 1.3, "lesser_sites_passed": 4}, {"top_eV": 0.99, "neighbours_at_the_top_Å": "O 2.31, O 2.48", "next_site_eV": 0.65, "neighbours_there_Å": "O 2.41", "guest_moves_Å": 4.9, "film's_largest_move_Å": 0.1}, {"top_eV": 0.89, "neighbours_at_the_top_Å": "O 2.30", "next_site_eV": 0.65, "neighbours_there_Å": "O 2.22, O 2.28, F 2.32, Si 2.39", "guest_moves_Å": 4.1, "film's_largest_move_Å": 1.1, "lesser_sites_passed": 2}, {"top_eV": 1.08, "neighbours_at_the_top_Å": "O 2.28", "next_site_eV": 0.57, "neighbours_there_Å": "O 2.23", "guest_moves_Å": 5.4, "film's_largest_move_Å": 1.0, "lesser_sites_passed": 1}], "film's_bonds_changed_at_the_end": {"made": {"Si–O": 1}}, "lasting_change_in_the_film_eV": 0.0}}, "cell 3": {"search": "170 pulls and 7 bands met 89 sites and 18 converged saddles, in 5,935 force calls, of which the last 3,798 gained little or nothing.", "barrier_eV": {"r²SCAN": 1.1, "r²SCAN+rVV10": 1.06, "PBEsol": 1.1, "HSE06": 0.96, "DD-PBE0": 1.48}, "r²SCAN": {"lowest_site": {"film's_bonds_changed": {"broken": {"Si–O": 1}}, "neighbours_Å": "O 1.83, F 2.10, Si 2.19, O 2.29, O 2.50", "guest's_Bader_charge_e": 0.61, "cell's_moment_μB": 1.0, "guest's_Hirshfeld_moment_μB": 1.14, "highest_filled_level": {"over_the_film's_valence_edge_eV": 3.18, "share_on_the_guest": 0.85}, "lowest_empty_level": {"over_the_film's_valence_edge_eV": 4.97, "share_on_the_guest": 0.54}, "film's_strain_energy_eV": 5.04, "atoms_within_3.6_Å_of_the_guest_xyz": "O 1.71 0.66 0.06; F -1.81 -1.02 -0.29; Si 0.36 0.05 2.16; O -1.01 1.90 -0.77; O -0.30 0.12 -2.48; Si -0.79 1.68 -2.38; Si 2.25 2.13 0.30; F 0.72 1.55 2.63; O 1.63 -0.89 2.54; Si -0.53 3.25 0.06; O -0.76 -0.37 3.28; O 1.05 3.25 0.22"}, "highest_top": {"distance_from_the_lowest_site_Å": 5.8, "film's_bonds_changed_since_then": {"made": {"Si–O": 1}}, "neighbours_Å": "O 2.05, O 2.13, O 2.37", "guest's_Bader_charge_e": 0.29, "cell's_moment_μB": 1.0, "guest's_Hirshfeld_moment_μB": 1.44, "highest_filled_level": {"over_the_film's_valence_edge_eV": 5.4, "share_on_the_guest": 0.53}, "film's_strain_energy_eV": 0.24, "atoms_within_3.6_Å_of_the_guest_xyz": "O 0.59 -0.98 1.70; O 0.77 1.22 -1.57; O -1.71 1.16 1.17; Si 0.72 2.66 -0.78; O 2.88 -0.32 0.41; Si 2.22 -0.80 1.79; Si -2.70 -0.10 1.57; O -0.80 3.04 -0.46; O 1.68 2.67 0.55; Si 1.78 0.47 -2.64; Si -0.49 -1.84 2.60; O 1.07 -0.93 -2.91; Si -1.99 2.64 0.55; O -1.89 -1.05 2.60; O -3.39 -0.96 0.40"}, "hops": [{"top_eV": 0.89, "neighbours_at_the_top_Å": "O 2.22, O 2.44", "next_site_eV": 0.03, "neighbours_there_Å": "O 1.78, O 2.07, Si 2.19", "guest_moves_Å": 4.2, "film's_largest_move_Å": 1.4, "lesser_sites_passed": 2}, {"top_eV": 0.98, "neighbours_at_the_top_Å": "O 1.89, Si 2.27, O 2.27, O 2.32, O 2.36, Si 2.37", "next_site_eV": 0.78, "neighbours_there_Å": "O 1.87, O 1.94, Si 2.25", "guest_moves_Å": 1.6, "film's_largest_move_Å": 1.0}, {"top_eV": 0.95, "neighbours_at_the_top_Å": "O 1.94, O 1.99, Si 2.27, O 2.29", "next_site_eV": 0.79, "neighbours_there_Å": "O 1.96, O 2.04, Si 2.26, O 2.31", "guest_moves_Å": 0.8, "film's_largest_move_Å": 0.5}, {"top_eV": 1.1, "neighbours_at_the_top_Å": "O 2.05, O 2.13, O 2.37", "next_site_eV": 0.9, "neighbours_there_Å": "O 2.04, O 2.18, O 2.30, Si 2.40", "guest_moves_Å": 0.9, "film's_largest_move_Å": 0.4}, {"top_eV": 0.77, "neighbours_at_the_top_Å": "none (the nearest is O at 2.57)", "next_site_eV": 0.65, "neighbours_there_Å": "O 2.16", "guest_moves_Å": 6.5, "film's_largest_move_Å": 0.4, "lesser_sites_passed": 3}], "film's_bonds_changed_at_the_end": {"made": {"Si–O": 1}}, "lasting_change_in_the_film_eV": 0.0}}}, "doubts": ["Some of these results are doubtful; see the notes after them."], "notes_on_the_results": {"doubts": ["At the highest top in cell 1, the state in PBEsol has a moment of about 1 μB, but the structure was found with 3.", "At the highest top in cell 1, the program questions the state or energy in PBEsol (changed_orbitals).", "At the lowest site in cell 3, the state in DD-PBE0 has a moment of about 3 μB, but the structure was found with 1.", "At the highest top in cell 3, the program questions the state or energy in PBEsol (changed_orbitals)."]}, "run_times": ["further relaxations at one charge, in r²SCAN at the searches' cutoff, in our DFT code, 3 runs (113 atoms): 247 to 339 s each on one H200.", "a stretch of the search for hops, in r²SCAN at the searches' cutoff, in our DFT code, 10 runs (113 atoms): 7,739 to 15,701 s each on 16 vCPUs (AMD EPYC, Intel Xeon).", "a stretch of the search for hops, in r²SCAN at the searches' cutoff, in our DFT code, 2 runs (113 atoms): 2,216 to 2,836 s each on one H100.", "single points in r²SCAN, with the search for lower states, in our DFT code, 9 runs (112 to 113 atoms): 268 to 2,619 s each on 8 vCPUs (AMD EPYC, Intel Xeon).", "single points in r²SCAN, then r²SCAN+rVV10, then PBEsol, with the search for lower states, in our DFT code, 9 runs (113 atoms): 243 to 1,985 s each on 8 vCPUs (AMD EPYC, Intel Xeon).", "single points in HSE06, then DD-PBE0, with the search for lower states, in our DFT code, 8 runs (113 atoms): 44 to 86 s each on one H100.", "relaxations of the film with the guest taken out, in r²SCAN at the searches' cutoff, in our DFT code, 3 runs (112 atoms): 166 to 582 s each on 4 vCPUs (AMD EPYC, Intel Xeon).", "a stretch of the search for hops, in r²SCAN at the searches' cutoff, in our DFT code (113 atoms): 2,814 s on one H200.", "single points in HSE06, then DD-PBE0, with the search for lower states, in our DFT code (113 atoms): 1,317 s on 16 vCPUs (AMD EPYC)."]}